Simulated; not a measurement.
{"formula": "Ca2GaMoO6", "space_group": "P2_1/c", "property": "surface energy and band edges", "of": {"face": "(0 1 0)", "termination": "half a plane of O, with half a plane of O at 0.41 Å and Ca at 1.30 Å beneath it as cut"}, "method": {"name": "r²SCAN+U (U = 2.7 eV on Mo) on a slab", "program": "dft"}, "notes": ["The cut isn't flat, but goes round some atoms.", "The cut breaks 19.3 Ca–O (2.39 to 2.69 Å) and 9.7 Ga–O (1.96 to 2.04 Å) bonds per nm², for the two new faces together.", "In the slab's middle, the orbitals that have a U started from the crystal's own filling. Near its faces they went on from a thinner slab's, which had started from that too. The free atoms were slightly shaken. The outer ions' other fillings weren't searched, and one may lie lower.", "The slab is bare and stoichiometric. A learned potential (PET-OMat) chose its cut and starting positions, from which r²SCAN+U relaxed it, with its middle held.", "The remaining notes are on the crystal's structure and ground state.", "The gap in r²SCAN+U may be too narrow, but a U on Mo or W can also open a gap in a crystal that is really a metal.", "r²SCAN+U can choose the wrong magnetic order, or give one to a crystal that really has none.", "A U can give moments to a compound with one d electron that really has none, as it does the metal SrVO₃, and VO₂, whose ions really pair."], "caution": "Some of these results are doubtful; see the notes after them.", "structure": {"cell": {"a": 5.38, "b": 5.474, "c": 9.424, "beta": 125.3}, "sites": [["Ca", "4e", 0.2562, 0.0472, 0.7467], ["Ga", "2a", 0, 0, 0], ["Mo", "2d", 0.5, 0, 0.5], ["O", "4e", 0.1617, 0.0236, 0.2466], ["O", "4e", 0.2493, 0.7101, 0.0469], ["O", "4e", 0.3453, 0.2156, 0.0412]], "relaxed_in": "r²SCAN+U (U = 2.7 eV on Mo)", "starting_structure": "a calculated one from the Alexandria database", "slab": {"atoms": 60, "thickness_A": 16.4, "surface_cell": {"a": 5.38, "b": 7.69, "gamma": 89.5}}}, "values": {"surface_energy_J_per_m2": null, "ionisation_energy_eV": null, "electron_affinity_eV": null}, "ground_state": {"method": "r²SCAN+U", "program": "dft", "energy_above_hull_meV_per_atom": 26, "magnetic_order": "ferromagnetic"}, "notes_on_the_results": {"notes": ["The slab, or the cell that it's set against, may not have kept the crystal's state of spins and orbitals. So its figures are unreliable, and none is given as a value."], "on_the_method": {"known_error": "None applies, since it gives no value."}}, "run_times": {"this_property": ["The learned potential PET-OMat, first guess at the structure, which DFT may not use (20 atoms): 11 s on 4 vCPUs (Intel Xeon).", "The learned potential PET-OMat, screening and relaxations of candidate slabs, 3 runs (at most 96 atoms): from 90 s (1 face) to 6.0 min (14 faces) on 16 vCPUs (AMD EPYC), summing to 9.6 min.", "r²SCAN+U relaxation in a fixed cell, 10 runs (spin-polarised): from 30 s (20 atoms, 60 k-points, 6 steps) to 6.6 min (60 atoms, 9 k-points, cell with vacuum, 14 steps) on 16 vCPUs, summing to 27 min.", "r²SCAN+U single point, 13 runs (spin-polarised): from 7 s (20 atoms, 4×4×4 k-mesh) to 3.1 min (60 atoms, 16 k-points, cell with vacuum) on 16 vCPUs, summing to 11 min.", "r²SCAN+U single point with band energies, 3 runs (60 atoms, spin-polarised, cell with vacuum): from 2.8 min (16 k-points, bands at 38 k-points) to 6.2 min (12 k-points, bands at 29 k-points) on 16 vCPUs, summing to 12 min.", "r²SCAN+U single point with band energies (20 atoms, 36 k-points, bands at 1 k-point, spin-polarised): 21 s on 4 vCPUs (Intel Xeon).", "HSE06 single point with band energies, 2 runs (20 atoms, 36 k-points, bands at 6 k-points, spin-polarised): 59 s to 2.3 min each on 16 vCPUs (AMD EPYC).", "PBEsol+U single point, 2 runs (20 atoms, 12 k-points, spin-polarised): 11 to 12 s each on 4 vCPUs (AMD EPYC).", "PBEsol+U search for the lowest filling of the orbitals (20 atoms, 12 k-points, spin-polarised, light settings): 2.1 min on 4 vCPUs (AMD EPYC).", "HSE06 single point, 2 runs (40 atoms, 9 k-points, spin-polarised, cell with vacuum): 23 to 45 min each on 16 vCPUs.", "Together these used 35 vCPU-hours.", "These runs were for 4 cuts of its faces together."]}}